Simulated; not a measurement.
{"formula": "Y2CoC", "space_group": "Immm", "property": "orbital make-up of the electronic states", "method": {"name": "r²SCAN+rVV10, with Löwdin's projections of the states", "program": "our DFT code", "known_error": "In our tests on 61 crystals, our DFT code and VASP agreed within 0.05 eV on a centre and 1 point on a share nine times in ten, but another choice of orbitals often changes a share by 10 to 60% of itself, and typically moves a centre by 0.1 eV, or by 0.3 for an early metal's d and 0.7 for a metal's p."}, "notes": ["Our DFT code projects the states on free atoms' orbitals, made orthogonal by Löwdin's method, and our own script averages over energy, so counts and shares are approximate.", "A shell's centre is the mean energy of the middle 80% of its filled states, over all its element's atoms, and its marks are the means around their 10% and 90% points. Its count includes its share of the bonds, so a formally empty shell has one too.", "Energies are from the Fermi level, and states are counted down to −12 eV, or −17 for Y 4d and C 2p. A shell may have gaps between its marks, so its centre is a mean and needn't be a level. Weight in a distant band can pull a mark far out, and the centre too.", "Densities of states are of both spins, and are converged to about 5%, except beside narrow peaks and in dips. Those at the Fermi level are averaged over about 0.1 eV, so beside a steep edge they take in its tail.", "The rest of the states lies in shells that aren't named, such as most elements' outer s, or in no orbital, as between the atoms. Most metals' empty p shells aren't projected on, so their neighbours' counts and shares take in part of that weight.", "The d shell of Y is wide enough to take in part of the neighbours' states, so its weight in the filled states and at the Fermi level can be too high.", "The remaining notes are on the crystal's structure and ground state.", "r²SCAN puts the magnetic metals Cr, Fe and Co too low in energy beside many of their compounds, so one that has been made can seem unstable, most of all where that element is among its competing phases.", "A non-collinear magnetic order, of which none was calculated, may be lower.", "r²SCAN+rVV10 can give a metal moments that are too large, or that the real one lacks, and can choose the wrong order."], "structure": {"cell": {"a": 3.523, "b": 3.643, "c": 12.623}, "sites": [["Y", "4i", 0, 0, 0.3661], ["Co", "2a", 0, 0, 0], ["C", "2d", 0.5, 0, 0.5]], "relaxed_in": "r²SCAN+rVV10", "starting_structure": "a calculated one from the Alexandria database"}, "values": {"filled_shells": {"Y 4d": {"electrons_per_atom": 2.0, "centre_eV": -1.9, "lower_mark_eV": -6.2, "upper_mark_eV": -0.4}, "Co 3d": {"electrons_per_atom": 7.7, "centre_eV": -2.42, "lower_mark_eV": -4.5, "upper_mark_eV": -0.9}, "C 2p": {"electrons_per_atom": 3.4, "centre_eV": -3.56, "lower_mark_eV": -5.2, "upper_mark_eV": -1.4}}, "states_at_the_fermi_level_per_eV_per_atom": 0.58, "mean_states_per_eV_per_atom_in_ranges_from_the_fermi_level": {"−1.5 to 0 eV": 0.82, "−0.3 to 0 eV": 0.54, "0 to 0.3 eV": 0.49, "0 to 1.5 eV": 0.82}, "shares_at_the_fermi_level_percent": {"Y 4d": 48, "Co 3d": 28, "C 2p": 11, "the rest": 12}, "states_at_the_fermi_level_per_eV_per_atom_of_its_element": {"Y 4d": 0.56, "Co 3d": 0.66, "C 2p": 0.26}}, "ground_state": {"method": "r²SCAN+rVV10", "program": "our DFT code", "energy_above_hull_meV_per_atom": 48, "magnetic_order": "antiferromagnetic"}, "notes_on_the_results": {"notes": ["Within 1.5 eV of the Fermi level the density of states, per eV and atom and averaged over about 0.1 eV, is highest (1.39) at −1.35 eV. It stays above half of that from −2.98 to −0.68 eV, which reaches beyond those 1.5 eV. Within 1.5 eV of the Fermi level it is lowest (0.47) at +0.20 eV."]}, "run_times": {"this_property": ["Our DFT code, r²SCAN+rVV10 single point with density of states (8 atoms, 300 k-points, 2,052-point k-mesh for the density of states, spin-polarised): 37 s on 16 vCPUs (AMD EPYC)."]}}